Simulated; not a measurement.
{"compound": "Ti(C6H10NO2)2(OtBu)2", "formula": "C20H38N2O6Ti", "g_per_mol": 450.4, "ligands_with_charges_guessed_from_their_bond_lengths": {"C6H10NO2": "CC([O-])=CC(=O)N(C)C, bound by 2 O", "OtBu": "CC(C)(C)[O-], bound by 1 O"}, "crystal": "The start is a measured structure (at 230 K, Gornshtein et al., 2007, doi:10.1021/om060723c; COD 4072500). As it's used here, it's in C2/c and is made of molecules, with 2 C20H38N2O6Ti in a primitive cell.", "method": "Plane-wave PAW DFT in VASP 6.6.1, at 520 eV, without spin–orbit coupling. rev-vdW-DF2 relaxed the crystal, with its cell and in its starting symmetry unless a mode at Γ proved clearly unstable, and the free molecule. r²SCAN-D4, r²SCAN+rVV10 and, in all but the dearest crystals, PBE0-D4 are single points on those structures. The compound is taken to stay this crystal and to evaporate whole: melting, other crystal forms, the loss of a ligand and decomposition weren't calculated, so a value doesn't show that it can be sublimed. Each molecule is in a cube that keeps it over 9 Å from its images, with a dipole correction. The crystal's k-mesh is 2×2×1 for its energies, in a primitive cell of 9.0×9.0×16.8 Å, and repeats over at least 10.5 Å for its relaxation. PBE0's exact exchange is cut off at 7 Å in both phases. No larger or smaller molecule was tried in the vapour. Every method shares rev-vdW-DF2's harmonic vibrations. The crystal has no thermal expansion or disorder, which overstates the entropy of sublimation and the pressure. The gas is ideal, with one conformer and any mirror image. Above its melting point the real pressure is the liquid's, which is lower. The vibrations come from finite differences, of 0.007 Å in the gas and 0.007 Å in the crystal, in a cell of 402 atoms at one k-point, with Phonopy and no dipole–dipole correction. Imaginary modes count as real, and none as under 8 cm⁻¹. By our own approximation, each group that can turn has a weak further spring, so that its entropy tends to a free rotor's and doesn't grow without limit.", "known_errors": ["In a check against measurements, rev-vdW-DF2 met our marks for enthalpies and temperatures, but missed our mark for changes between like compounds. They're mostly halides, carbonyls, cyclopentadienyls and β-diketonates, with no amide or alkoxide. Some vibrations, single points and gases' shapes were redone after its first scores.", "On 69 measured crystals the enthalpy's mean error was 13% in rev-vdW-DF2, 13% in r²SCAN-D4, 19% in r²SCAN+rVV10 and 11% in PBE0-D4, with biases of +8%, +3%, +17% and +3%. Part of that is the measurements', as two of one compound differ by 13% on average, in the 39 that have several. In rev-vdW-DF2 the change between 92 like pairs was off by 14 kJ/mol (81% of its mean size), with the right sign in 40 of the 53 changes of 10 kJ/mol or more.", "On 29, the kelvins at which a measured pressure is reached were off by 8%, 12%, 8% and 12%, in that order of methods, and the pressures by a mean 1.0, 1.6, 1.0 and 1.7 powers of ten. For the 16 metal-organics, hypothetical packings included, log10 of the calculated pressure over the measured one averaged +1.2, +1.9, +0.1 and +2.4, and 9 M(acac)3's entropies of sublimation were 12 to 20% too high, which r²SCAN+rVV10's high enthalpies offset.", "Hypothetical packings were off by 24% in 25 enthalpies and 15% in 6 temperatures, in rev-vdW-DF2. The worst temperature, ZrBr4's, was off by -44%.", "A second DFT program, our DFT code, repeated 44 early crystals' static energies on the same structures. It differed by a mean 1.5% in r²SCAN+rVV10, but was always lower in rev-vdW-DF2: by 4 to 7% for compounds with carbon, and by up to 18% for halides.", "In small crystals, 680 eV (six tested) or finer grids (five) moved the static energies by 0.6% at most. Another 3 Å on the least vacuum and the mesh's least repeat (eleven) moved them by up to 0.3%, or 2% in SbI3. A larger cell for the vibrations moved six crystals' entropies by up to 1.6%, and their lowest optical modes by up to 7%, but in 39 whose first cell had forces of over 0.04 eV/Å it moved the entropy by up to 6%, and in 17 of those a low mode by 10 to 58%. ", "For a random 30 early molecules of over 35 atoms, a longer search of the gas's shapes, from another seed, gained at most 0.6 kJ/mol (0.3% of the static energy). "], "spin": {"net_unpaired_electrons": "0", "about": "No other spin of the crystal's own molecule was calculated."}, "sublimation": [{"change": "Ti(C6H10NO2)2(OtBu)2, crystal → Ti(C6H10NO2)2(OtBu)2, gas", "static_energy_kJ_per_mol": {"rev-vdW-DF2": 155.0, "r²SCAN-D4": 140.0, "r²SCAN+rVV10": 162.5, "PBE0-D4": 130.8, "range": "31.7 kJ/mol, 22% of their mean size"}, "enthalpy_at_298_K_kJ_per_mol": {"rev-vdW-DF2": 150.5, "r²SCAN-D4": 135.5, "r²SCAN+rVV10": 158.0, "PBE0-D4": 126.2, "range": "31.8 kJ/mol, 22% of their mean size"}, "entropy_at_298_K_and_1_bar_J_per_mol_K": 297, "zero_point_change_kJ_per_mol": -5.4}], "vapour_pressure_over_the_crystal": {"°C": [25, 100, 150, 200], "log10_Pa": {"r²SCAN-D4": [-3.2, 1.5, 3.7, 5.5], "r²SCAN+rVV10": [-7.2, -1.6, 1.0, 3.0], "PBE0-D4": [-1.6, 2.8, 4.9, 6.5]}, "K_at_which_it_is_133_Pa_(1_Torr)": {"rev-vdW-DF2": 429, "r²SCAN-D4": 385, "r²SCAN+rVV10": 450, "PBE0-D4": 359, "range": "91 K, 22% of their mean size"}}, "parts_of_the_first_static_energy_kJ_per_mol": {"parting_the_rigid_molecules_in_rev-vdW-DF2": 165.6, "their_relaxing_in_the_gas_in_rev-vdW-DF2": -10.6, "the_D4_term_of_r²SCAN-D4": 87.2, "the_D4_term_of_PBE0-D4": 140.9}, "in_rev-vdW-DF2": {"mean_bonds_Å": {"measured": {"Ti–O": 1.953}, "relaxed_crystal": {"Ti–O": 1.974}, "gas": {"Ti–O": 1.974}}, "crystal": {"density_g_per_cm3": 1.241, "short_contacts_between_molecules_Å": {"O···C": 3.12, "H···H": 2.26, "C···H": 2.94, "Ti···C": 4.03}, "lowest_optical_modes_at_Γ_cm-1": "25 27 38 38 45 50 50 51 52 56 57 58", "space_group": "C2/c", "hall_symbol": "-C 2yc", "cell_Å_and_degrees": [9.453, 15.25, 16.849, 90.0, 96.867, 90.0], "fractional_sites": "Ti 0.5000 0.2975 0.7500; O 0.4237 0.1910 0.6789; O 0.3185 0.2788 0.7978; O 0.4318 0.3751 0.6719; N 0.3498 0.0511 0.6543; C 0.2392 0.1376 0.7506; C 0.3406 0.1282 0.6947; C 0.2314 0.2126 0.7963; C 0.6168 0.7220 0.8506; C 0.4679 0.0377 0.6075; C 0.2760 0.9716 0.6748; C 0.7219 0.8408 0.5821; C 0.8580 0.9816 0.5717; C 0.4660 0.3383 0.5361; C 0.8697 0.8834 0.5908; H 0.1638 0.0851 0.7580; H 0.5445 0.6655 0.8473; H 0.5533 0.7815 0.8342; H 0.6660 0.7308 0.9129; H 0.5079 0.1011 0.5891; H 0.4315 0.9977 0.5546; H 0.5565 0.0028 0.6430; H 0.2810 0.9231 0.6271; H 0.1630 0.9833 0.6803; H 0.3257 0.9419 0.7312; H 0.6557 0.8710 0.6243; H 0.7312 0.7703 0.5955; H 0.6681 0.8490 0.5209; H 0.9642 0.0123 0.5799; H 0.7904 0.0147 0.6114; H 0.8118 0.9920 0.5092; H 0.5727 0.3682 0.5436; H 0.4769 0.2682 0.5511; H 0.4203 0.3449 0.4731"}, "gas": {"Ti(C6H10NO2)2(OtBu)2": {"search": "The learned potential OrbMol-v2 relaxed 40 shaken starts, with any groups turned, and no other isomer tried. DFT relaxed the shape that it has in the crystal's start, and the potential's lowest. They ended within 0.3 kJ/mol.", "ligand_atoms_at_bonding_distance": "Ti has 6 O", "dipole_D": 7.77, "symmetry_within_0.3_Å": {"symmetry_number": 2, "is_chiral": true}, "lowest_modes_cm-1": "17 20 21 26 34 42 44 46 52 67 68 71", "structure_Å": "Ti -0.901 0.201 -0.250; O 0.569 0.777 1.142; O 0.697 -1.059 -0.790; O 0.075 1.509 -1.415; O -1.236 -1.251 1.093; O -2.069 1.369 0.496; O -1.901 -0.485 -1.597; N 2.656 1.080 1.962; N 2.600 -2.250 -0.504; C 2.148 1.843 -0.284; C 0.797 -2.499 1.101; C 1.757 1.212 0.937; C 1.345 -1.903 -0.077; C 1.271 1.996 -1.352; C -0.469 -2.175 1.574; C 1.690 2.784 -2.567; C -1.055 -2.926 2.743; C 2.214 0.563 3.249; C 3.995 1.643 1.891; C 3.095 -1.745 -1.776; C 3.379 -3.285 0.156; C -1.415 3.527 1.319; C -3.818 2.764 1.301; C -2.171 1.684 2.876; C -1.841 -2.802 -2.223; C -3.412 -1.154 -3.307; C -0.931 -0.993 -3.737; C -2.361 2.333 1.499; C -2.014 -1.359 -2.713; H 3.131 2.296 -0.374; H 1.336 -3.291 1.614; H 2.707 3.189 -2.476; H 0.982 3.612 -2.724; H 1.630 2.139 -3.458; H -0.382 -3.706 3.121; H -2.009 -3.384 2.439; H -1.285 -2.216 3.554; H 1.289 -0.005 3.105; H 2.025 1.380 3.970; H 2.990 -0.097 3.665; H 4.579 1.262 2.738; H 3.988 2.747 1.945; H 4.502 1.339 0.964; H 2.531 -0.846 -2.045; H 2.980 -2.495 -2.581; H 4.163 -1.495 -1.680; H 4.400 -3.261 -0.246; H 2.964 -4.295 -0.015; H 3.436 -3.107 1.239; H -1.527 3.945 0.306; H -0.371 3.208 1.450; H -1.641 4.317 2.054; H -4.484 1.893 1.396; H -3.951 3.193 0.297; H -4.110 3.517 2.050; H -2.817 0.798 2.965; H -1.126 1.365 2.999; H -2.428 2.394 3.678; H -2.592 -3.028 -1.449; H -0.841 -2.938 -1.786; H -1.967 -3.514 -3.055; H -3.537 -0.107 -3.622; H -4.179 -1.383 -2.553; H -3.567 -1.808 -4.181; H -1.038 0.061 -4.035; H -1.016 -1.627 -4.634; H 0.066 -1.129 -3.293"}}}, "run_times": ["r²SCAN single point on a molecule, to choose its spin, in VASP (67 atoms): 67 s on 32 vCPUs (AMD EPYC).", "rev-vdW-DF2 relaxation of a crystal and its cell in VASP (134 atoms): 1,643 s on 16 vCPUs (Intel Xeon).", "rev-vdW-DF2 force constants of a crystal by finite differences in VASP, 26 runs (402 atoms): 2,004 to 3,688 s each on 32 vCPUs (AMD EPYC, Intel Xeon).", "phonons and free energies from the force constants, in Phonopy (134 atoms): 5 s on 4 vCPUs (Intel Xeon).", "single points on a crystal, up to r²SCAN+rVV10, in VASP (134 atoms): 505 s on 16 vCPUs (Intel Xeon).", "single points on a crystal, up to PBE0, in VASP (134 atoms): 2,528 s on 16 vCPUs (AMD EPYC).", "rev-vdW-DF2 single point on a molecule in its crystal's shape, in VASP (67 atoms): 256 s on 32 vCPUs (AMD EPYC).", "a search of a molecule's shapes, with the learned potential OrbMol-v2 (67 atoms): 431 s on 8 vCPUs (AMD EPYC).", "rev-vdW-DF2 relaxation of a molecule in VASP, 2 runs (67 atoms): 734 to 939 s each on 32 vCPUs (AMD EPYC, Intel Xeon).", "rev-vdW-DF2 force constants of a molecule by finite differences in VASP, 8 runs (67 atoms): 1,379 to 1,747 s each on 32 vCPUs (AMD EPYC, Intel Xeon).", "single points on a molecule, up to r²SCAN+rVV10, in VASP (67 atoms): 725 s on 32 vCPUs (AMD EPYC).", "single points on a molecule, up to PBE0, in VASP (67 atoms): 654 s on 32 vCPUs (AMD EPYC)."]}